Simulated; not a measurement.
{"formula": "Nb2Pd9Te", "space_group": "P4/mmm", "property": "Bader charges", "method": {"name": "r²SCAN, with Bader's analysis of the density", "program": "our DFT code", "known_error": "In our tests on over 100 crystals, our DFT code's and VASP's mean charges of an element differed by 0.01 e in the median, and by about 0.3 e at most, in perchlorates, where our DFT code's match a calculation with all the electrons."}, "notes": ["Sites are numbered by element in the order of the structure's list, and are given only where an element's atoms differ by 0.05 e or more.", "A Bader charge is not an oxidation state: in a salt it's usually smaller, and in an alloy it also counts how the atoms share the space.", "Our own script averages the atoms' charges, and gives any maximum of the density on a bond between two like atoms of a non-metal or metalloid to those atoms.", "Electrons between the atoms, as in an electride, count as an atom's unless the density has a maximum there.", "The values leave out spin–orbit coupling."], "structure": {"cell": {"a": 3.957, "c": 12.232}, "sites": [["Nb", "2g", 0, 0, 0.3325], ["Pd", "1c", 0.5, 0.5, 0], ["Pd", "2e", 0, 0.5, 0.5], ["Pd", "2h", 0.5, 0.5, 0.3439], ["Pd", "4i", 0, 0.5, 0.1862], ["Te", "1a", 0, 0, 0]], "relaxed_in": "r²SCAN", "starting_structure": "a calculated one from the Alexandria database"}, "values": {"mean_charges_e": {"Nb": 1.52, "Pd": -0.34, "Te": 0.01}, "charges_of_unlike_sites_e": {"Pd1": -0.14, "Pd2": -0.45, "Pd3": -0.43, "Pd4": -0.29}, "mean_basin_volumes_Å3": {"Nb": 12.7, "Pd": 16.1, "Te": 21.3}}, "ground_state": {"method": "r²SCAN", "program": "our DFT code", "energy_above_hull_meV_per_atom": 50, "magnetic_order": "none"}, "run_times": {"this_property": ["Our DFT code, r²SCAN single point with Bader charges (12 atoms, 486 k-points): 52 s on 4 vCPUs (Intel Xeon)."]}}